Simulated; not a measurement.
{"formula": "Bi2Te3", "space_group": "R-3m", "property": "point defect", "of": {"defect": "Te on Bi's site"}, "method": {"name": "DD-RSH-CAM supercell at one k-point, with the atoms relaxed from where r²SCAN+rVV10 left them after a search in PBEsol, and corrected for its size, with r²SCAN+rVV10's changes of energy in a larger supercell of 95 atoms", "program": "VASP 6.6.1, with our DFT code for the band gap and the permittivities, and pydefect 0.10.1 for the correction", "known_error": "This sort of defect wasn't checked systematically, but donors' levels deeper than 0.1 eV were 0.4 eV from measured ones on average, and anion vacancies' 0.2 eV; those tests had no larger supercell and no relaxation in the hybrid."}, "notes": ["Charges from +1 to −1 were calculated, in a supercell of 50 atoms whose images lie 11.6 Å apart. There, at one mean-value k-point, away from Γ, VASP relaxed 13 defect structures with PBEsol, and then, with r²SCAN+rVV10, the best at each charge that the defect held. A relaxation stops, often at its first step in the second functional, once it is predicted to gain under 4 meV more in the first or 8 meV in the second, and that gain is counted. One that runs out of steps may have up to 50 meV left. The size correction (after Kumagai and Oba) uses a static permittivity of 23 to 101 by axis.", "The remaining notes are on the crystal's structure and ground state.", "The ground state's two gaps alone don't show whether spin–orbit coupling has inverted the bands.", "Without spin–orbit coupling, the gap in r²SCAN+rVV10 of a compound of Pb, Bi or Po can be far wider than the real one, as it is in PbTe and Bi₂Te₃.", "With spin–orbit coupling a gap in r²SCAN+rVV10 is usually too narrow, unless the bands are inverted, so it needn't be nearer the real one than the gap without."], "caution": "Some of these results are doubtful; see the notes after them.", "values": {"host_band_gap_eV": 0.72, "stable_charges": [1, -1], "transition_levels": [{"charges": "+1/-1", "above_valence_band_eV": 0.46, "below_conduction_band_eV": 0.26}]}, "structure": {"cell": {"a": 4.393, "c": 31.468}, "sites": [["Bi", "6c", 0, 0, 0.3982], ["Te", "3a", 0, 0, 0], ["Te", "6c", 0, 0, 0.2141]], "relaxed_in": "r²SCAN+rVV10", "starting_structure": "a measured one from the Crystallography Open Database"}, "ground_state": {"method": "r²SCAN+rVV10", "program": "our DFT code", "energy_above_hull_meV_per_atom": 0, "magnetic_order": "none"}, "notes_on_the_results": {"notes": ["VASP then relaxed the perfect cell and three of the defect's structures in DD-RSH-CAM, on the same lattice but without dispersion forces. The perfect cell's atoms moved by up to 0.03 Å, which gained 0.02 eV, and the defect's structures were given the same moves beforehand. The valence-band top is the perfect cell's highest level, moved by r²SCAN's step from its k-point to the true top. The gap of 0.72 eV is DD-RSH-CAM's by our DFT code on r²SCAN's structure, plus the 0.01 eV by which relaxing widened it at the cell's k-point. These values leave out spin–orbit coupling, which narrows the ground state's gap by 0.63 eV. DD-RSH-CAM's share of exact exchange falls from 100% at short range to 4% at long range, which is the inverse of the crystal's electronic permittivity, and is half way between at 0.4 Å.", "With r²SCAN+rVV10, VASP also relaxed the states that are stable or nearly so in a larger supercell, of 95 atoms whose images lie 15.2 Å apart, and corrected them likewise. That changed their energies by +0.01 eV at +1, +0.06 eV at 0 and −0.05 eV at −1. DD-RSH-CAM wasn't run in that cell, and its energies at those charges are given the same changes.", "As the Fermi level rises through the gap, the defect's charge goes from +1 to −1. (+1/−1) lies 0.46 eV above the valence-band top and 0.26 eV below the conduction-band bottom. It takes more than one electron at once (negative U), and there the charge 0 lies 0.18 eV higher.", "Counting from the valence-band top, the study from r²SCAN+rVV10's energies, in HSE06's gap of 0.9 eV, has (+1/−1) at 0.53 eV. That puts (+1/−1) 0.32 eV below HSE06's conduction-band bottom.", "At a charge of +1, it has 6 Te at 2.95 to 3.18 Å, where Bi had 6 Te at 3.05 to 3.25 Å. At a charge of −1, it has 3 Te at 2.88 to 2.94 Å, where Bi had 6 Te at 3.05 to 3.25 Å, and lies 1.5 Å off the site.", "The defect's own relaxation in DD-RSH-CAM gained 0.00 eV at +1, 0.01 eV at 0 and 0.01 eV at −1.", "The following capture's numbers are only for information, and aren't settled, since one of its two states isn't counted as stable. At a charge of 0 the defect can capture an electron from the conduction-band bottom, which frees 0.44 eV. The atoms then move, by 19.4 amu^½ Å in mass-weighted distance, and give 0.36 eV to phonons, so the emission peaks at 0.09 eV. Of that relaxation, 0.04 eV is the correction for the cell's size, mostly for the ions' polarisation beyond it. The motion and its forces are only those within the cell. By the forces that set off that motion, the phonons' mean energy is 7 meV, and so the Huang–Rhys factor is 54. That makes the band 0.11 eV wide at half its height in the cold, and 0.32 eV at 300 K. The two states' parabolas cross 0.01 eV up, which is the classical barrier to capture without light. Any error in DD-RSH-CAM's gap passes into these energies. This capture is at the level (0/−1), 0.28 eV above the valence-band top and 0.44 eV below the conduction-band bottom. That isn't among the levels above, since the state at a charge of 0 misses being stable by 0.18 eV where it comes nearest. In that state, with one unpaired electron and 62% of the atoms' spin on two Te, it has 6 Te at 2.89 to 3.32 Å, where Bi had 6 Te at 3.05 to 3.25 Å.", "Places off the site weren't searched at a charge of +1, and so small an ion may lie lower at one. Only the nearest neighbours are listed, so longer bonds may be left out.", "The remaining notes are on the crystal's structure and ground state.", "Learned potentials relaxed some other structures of this formula and put them higher, and DFT didn't calculate them, so one may still be lower."]}, "run_times": {"this_property": ["Our DFT code, r²SCAN DFPT permittivity and Born charges with their ground state (5 atoms, 338 k-points, 1,352-point k-mesh for the density and further k-points of its own for the field's response): 90 s on 4 vCPUs (AMD EPYC 9R45).", "Our DFT code, RPA@r²SCAN dielectric matrix at one q-point with its ground state (5 atoms, 4 k-points, 731 empty bands, 150 eV screening cutoff): 7 s on 16 vCPUs (AMD EPYC).", "Our DFT code, DD-RSH-CAM single point (5 atoms, 100 k-points): 30 s on 16 vCPUs (AMD EPYC).", "Our DFT code, DD-RSH-CAM's screened stand-in single point with band energies (5 atoms, 100 k-points, bands at 6 k-points): 78 s on 16 vCPUs (AMD EPYC).", "Our DFT code, r²SCAN single point, 2 runs (5 atoms): 4 s (64 k-points) and 5 s (338 k-points) on 4 vCPUs (AMD EPYC).", "Our DFT code, r²SCAN single point with band energies, 3 runs (5 atoms): from 5 s (144 k-points, bands at 23 k-points) to 10 s (144 k-points, bands at 94 k-points) on 4 vCPUs (AMD EPYC), summing to 21 s.", "Our DFT code, HSE06 single point with band energies (5 atoms, 100 k-points, bands at 6 k-points): 66 s on 16 vCPUs (AMD EPYC).", "Our DFT code, r²SCAN DFPT Γ-point phonons, permittivity and Born charges with their ground state (5 atoms, 338 k-points, 3,136-point k-mesh for the density and further k-points of its own for the field's response): 84 s on 16 vCPUs (AMD EPYC).", "pydefect, finite-size charge corrections, 17 runs: 2 to 3 s each on 4 vCPUs, summing to 36 s.", "Its runs, timed or not, include those on the perfect crystal, and the semilocal search for the defect's structures."]}}